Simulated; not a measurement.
{"formula": "Ca2Pt5Si2", "space_group": "P4/mmm", "property": "relaxed structure and formation energy", "method": {"name": "r²SCAN", "program": "our DFT code", "known_error": "On alloys and other crystals with few anions or none in our tests, it missed measured formation enthalpies by 0.05 eV per atom and volumes by 1.5% on average. Its competing phases and elements may have used any of our builds. Put on one zero, their energies agreed within 0.13 meV per atom in nine of ten, but about one magnetic run in fifty ended in another state."}, "notes": ["A learned potential took the relaxation's first steps, and DFT finished it. No distortion of lower symmetry was looked for, except any that an order of spins or orbitals brings, so the crystal may be unstable against one.", "The values with spin–orbit coupling rest on a further run, with no atom moved. All the others leave it out. In our tests on six compounds, our DFT code and VASP differed by 0.01 eV per atom on average in the coupling's effect on the formation energy.", "The hull is built from a list of measured and predicted phases of these elements, in the same method. Most of those were relaxed by a learned potential and then loosely by DFT, which in a few left the potential's cell as it was.", "In our tests the cohesive energies of 22 transition metals missed by 0.4 eV per atom on average, and a compound carries its elements' errors in proportion.", "The states at the Fermi level are averaged over about 0.1 eV.", "A label such as Ca1 counts that element's sites, in the structure's order.", "The formation energy is relative to fcc Ca, fcc Pt and diamond Si.", "Our list of phases has no other structure of this formula, so none was compared."], "structure": {"cell": {"a": 4.129, "c": 9.022}, "sites": [["Ca", "1a", 0, 0, 0], ["Ca", "1b", 0, 0, 0.5], ["Pt", "1c", 0.5, 0.5, 0], ["Pt", "4i", 0, 0.5, 0.2349], ["Si", "2h", 0.5, 0.5, 0.3644]], "relaxed_in": "r²SCAN", "before_relaxation": {"source": "a calculated one from the Alexandria database", "space_group": "P4/mmm", "cell": {"a": 4.161, "c": 9.066}, "sites": [["Ca", "1a", 0, 0, 0], ["Ca", "1b", 0, 0, 0.5], ["Pt", "1c", 0.5, 0.5, 0], ["Pt", "4i", 0, 0.5, 0.2354], ["Si", "2h", 0.5, 0.5, 0.3656]]}}, "values": {"formation_energy_eV_per_atom": -0.968, "energy_above_hull_meV_per_atom": 77, "cohesive_energy_eV_per_atom": 5.62, "band_gap_eV": 0.0, "states_at_fermi_level_per_eV_per_atom": 0.33, "unenhanced_sommerfeld_coefficient_mJ_per_K2_per_mol_of_atoms": 0.78, "density_g_per_cm3": 12.0, "volume_Å3_per_atom": 17.09, "magnetic_order": "none", "formation_energy_with_spin_orbit_eV_per_atom": -0.932, "band_gap_with_spin_orbit_eV": 0.0, "states_at_fermi_level_with_spin_orbit_per_eV_per_atom": 0.33, "dimensions_of_bonding": 3, "is_polar": false, "nearest_neighbours_Å": {"Pt–Si": 2.37, "Ca–Pt": 2.92}, "neighbours": {"Ca1": "12 Pt (4 at 2.92 and 8 at 2.96 Å) [cuboctahedron]", "Ca2": "8 Pt at 3.16 Å and 8 Si at 3.17 Å", "Pt1": "4 Ca at 2.92 Å and 8 Pt at 2.96 Å", "Pt2": "2 Si at 2.37 Å (121° apart), 6 Pt (4 at 2.92 and 2 at 2.96 Å) and 4 Ca (2 at 2.96 and 2 at 3.16 Å)", "Si": "4 Pt at 2.37 Å, 1 Si at 2.45 Å and 4 Ca at 3.17 Å"}, "lowest_mixture_of_other_formulas": [{"formula": "CaPt3Si", "space_group": "I4mm", "share_of_atoms": 0.556, "formation_energy_eV_per_atom": -1.016, "structure_is_by_analogy": true}, {"formula": "CaPt2Si", "space_group": "Cmcm", "share_of_atoms": 0.444, "formation_energy_eV_per_atom": -1.082, "structure_is_from": "our own calculations"}], "energy_above_that_mixture_meV_per_atom": 77}, "notes_on_the_results": {"notes": ["The relaxed crystal is itself among the listed phases, one from Alexandria.", "No lower state came from starting with parallel spins."]}, "run_times": {"relaxation_and_ground_state": ["The learned potential PET-MAD, first guess at the structure, which DFT may not use (9 atoms): 18 s on 4 vCPUs (Intel Xeon).", "Our DFT code, r²SCAN single point, 5 runs (9 atoms): from 9 s (196 k-points, light settings) to 20 s (576 k-points) on 4 vCPUs (AMD EPYC), summing to 66 s.", "Our DFT code, r²SCAN relaxation (9 atoms, 294 k-points, 5 steps): 20 s on 4 vCPUs (AMD EPYC).", "Our DFT code, r²SCAN single point with band energies (9 atoms, 294 k-points, bands at 144 k-points): 8 s on 16 vCPUs (AMD EPYC).", "Our DFT code, r²SCAN single point with density of states (9 atoms, 128 k-points, 1,024-point k-mesh for the density of states): 19 s on 4 vCPUs (AMD EPYC).", "Our DFT code, r²SCAN+SOC single point with density of states (9 atoms, 128 k-points, 1,024-point k-mesh for the density of states): 18 s on 16 vCPUs (AMD EPYC).", "Together these used 15 vCPU-minutes."]}}